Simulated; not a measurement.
{"series": "Ni(CH2CHCH2)2* + H* → Ni(CH2CHCH2)* + CH3CHCH2* on NiAl(110)", "what_changes": "the layer that covers the face", "about": "These values are gathered from the members' own records, and the series may have further members that aren't given here. A pair of members is compared in the methods that have both. The methods disagree on it if two put it in opposite orders, each by more than any stated margin, and it's otherwise too close to tell if one is within that margin. Signs are counted likewise. A percentage is null where the mean size is within the margin. Agreement between methods doesn't show that they're right.", "quantities": [{"quantity": "the top above the reactants, in eV", "methods_and_checks": ["Plane-wave PAW DFT. rev-vdW-DF2 made the structures and vibrations, from starts that learned potentials proposed, and r²SCAN+rVV10, optB88-vdW and RPBE are single points on those structures. optB88-vdW is close kin to rev-vdW-DF2, so their agreement shows little. RPBE has no dispersion, so it binds large fragments too weakly, to the slab and to each other. A star marks what is adsorbed. Energies are electronic, with no zero-point energy unless they say so. PET-MAD ran with D3 dispersion. A covered cell keeps its whole layer, and no barrier to getting through that is counted. Against 15 barriers of small molecules on Ru, Rh, Ir and NiAl, derived from measurements (three are those of functionals that match molecular beams, one of them RPBE), the mean absolute error was 0.41 eV (46% of the mean size) in rev-vdW-DF2, 0.50 (55%) in r²SCAN+rVV10, 0.35 (39%) in optB88-vdW and 0.16 (18%) in RPBE. On average rev-vdW-DF2 put the 7 from the gas 0.56 eV (77%) too low, the 5 splittings on the surface 0.29 eV (31%) too low and the 3 recombinations 0.28 eV (22%) too high. In rev-vdW-DF2, 29 differences between them of over 0.2 eV (0.87 on average) were 58% off, and 86% had the right sign. So rev-vdW-DF2 missed our pass mark (0.2 eV and 25%, with differences under 50% off and 85% right in sign). RPBE met it. Trends between faces are barely tested. No measured case had a halogen, a precursor or a large ligand, or was on Mo or a silicide. That check is of clean faces. Among spectators only two values were checked, water's binding among O on Ru and CO's barrier to burning among O on Rh (with 0.44 of a layer, against the measured 0.5), and the mean absolute error was 0.18 eV (20% of the mean size) in rev-vdW-DF2, 0.33 (37%) in r²SCAN+rVV10, 0.18 (21%) in optB88-vdW and 0.27 (30%) in RPBE. These are too few for a pass."], "members": [{"member": "none", "rev-vdW-DF2": 0.64, "r²SCAN+rVV10": 0.76, "optB88-vdW": 0.6, "RPBE": 0.49}, {"member": "H*, 10 in the cell, or 10.7 a nm²", "note": "Its own record lists doubts. ", "rev-vdW-DF2": 0.99, "r²SCAN+rVV10": 1.1, "optB88-vdW": 1.0, "RPBE": 0.89}], "agreement": {"margin": 0.05, "all methods but RPBE": {"on_each_member's_sign": {"agree": 2, "disagree": 0}, "on_each_pair's_order": {"agree": 1, "disagree": 0}}, "all methods": {"on_each_member's_sign": {"agree": 2, "disagree": 0}, "on_each_pair's_order": {"agree": 1, "disagree": 0}}, "r²SCAN+rVV10 against rev-vdW-DF2": {"on_each_member's_sign": {"agree": 2, "disagree": 0}, "on_each_pair's_order": {"agree": 1, "disagree": 0}, "mean_difference": 0.115, "mean_absolute_difference_as_percent_of_the_mean_size": 14.1, "mean_absolute_difference_in_changes_between_members_as_percent_of_their_mean_size": 2.9}, "optB88-vdW against rev-vdW-DF2": {"on_each_member's_sign": {"agree": 2, "disagree": 0}, "on_each_pair's_order": {"agree": 1, "disagree": 0}, "mean_difference": -0.015, "mean_absolute_difference_as_percent_of_the_mean_size": 3.1, "mean_absolute_difference_in_changes_between_members_as_percent_of_their_mean_size": 14.3}, "RPBE against rev-vdW-DF2": {"on_each_member's_sign": {"agree": 2, "disagree": 0}, "on_each_pair's_order": {"agree": 1, "disagree": 0}, "mean_difference": -0.125, "mean_absolute_difference_as_percent_of_the_mean_size": 15.3, "mean_absolute_difference_in_changes_between_members_as_percent_of_their_mean_size": 14.3}}}]}